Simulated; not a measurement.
{"formula": "ZnSnSb2", "space_group": "I-42d", "property": "the electronic and static permittivities, Born charges and optical vibrations at Γ", "method": {"name": "the dielectric response, starting from the crystal as relaxed in r²SCAN+D4", "program": "our DFT code", "as_run": ["Our DFT code calculated the response to a field by perturbation theory in r²SCAN, and the vibrations at Γ from displacements in r²SCAN+D4, for the relaxed crystal."], "in_general": "Perturbation theory gives the electronic permittivity and, except in most magnets, the Born charges. Where it can't take the ground state's functional, another stands in. Harmonic vibrations give the ions' part. Against measurements, r²SCAN's electronic permittivity was typically 5% off (HSE06's 2%), at worst 31% high or 66% low, and the top frequency 3%. Across 120 crystals, r²SCAN's static permittivity was typically 4% off below 20, and 21% above. Our DFT code gives the electrons' response and force constants. A repeat uses VASP. Our own scripts take slopes where runs give only forces or Berry phases, impose symmetry and sum rules, find the modes, and apply Gonze and Lee's formulas.", "caveats": ["In our tests r²SCAN's ε∞ was 7% above measurement in GaAs, but 29% in Cu₂O, whose band edge has d states."]}, "notes": ["Our DFT code calculated the response to a field by perturbation theory in r²SCAN, and the vibrations at Γ from displacements in r²SCAN+D4, for the relaxed crystal."], "caution": "Some of these results are doubtful; see the notes after them.", "structure": {"cell": {"a": 6.286, "c": 12.616}, "sites": [["Zn", "4a", 0, 0, 0], ["Sn", "4b", 0, 0, 0.5], ["Sb", "8d", 0.2236, 0.25, 0.125]], "relaxed_in": "r²SCAN+D4", "starting_structure": "a calculated one from the Materials Project"}, "values": {"electronic_permittivity": null, "static_permittivity": null, "refractive_index": null, "birefringence": null, "lowest_optical_vibration_at_Γ_in_cm⁻¹": null, "highest_vibration_at_Γ_without_the_longitudinal_shift_in_cm⁻¹": null, "highest_vibration_at_Γ_with_the_longitudinal_shift_in_cm⁻¹": null}, "notes_on_the_results": {"notes": ["This tool's values are printed only as calculated, and are too unsure to count as results. In r²SCAN+D4 the least direct gap is only 0.24 eV, which is under the limit that we set for relying on the response to a field.", "Electronic permittivity ε∞, with the ions held: 17.50 in the plane of a and b and 17.28 along c, with a mean of 17.43. Well below the gap and above the vibrations, the mean gives a refractive index of 4.175, and the birefringence is 0.026, with the lower index for a field along c. In r²SCAN, whose gaps are usually too narrow, the least direct gap is only 0.24 eV, so the index and the figures that follow from it may be too large. In our tests r²SCAN's ε∞ was 7% above measurement in GaAs, but 29% in Cu₂O, whose band edge has d states.", "Born charges in e, as means over directions: Zn +1.63, Sn +1.66, Sb −1.65 (principal values −2.16, −1.46 and −1.32).", "Static permittivity, with the ions free and the cell held: 18.6 in the plane of a and b and 18.6 along c, with a mean of 18.6. Of the 1.18 that the ions add to the mean, 0.69 comes from the vibration at 195 cm⁻¹ (kinetic energy 42% Sb, 39% Zn and 19% Sn) and 0.32 from that at 204 cm⁻¹ (56% Zn and 42% Sb). The polar vibrations' mean frequency, weighted by what each adds and taken over inverse squares, is 195 cm⁻¹. That leaves out those under 152 cm⁻¹, which together add only 0.04.", "Optical vibrations at Γ, without the longitudinal shift, in cm⁻¹: 48* (×2), 67*, 70* (×2), 70, 134, 134, 150, 152* (×2), 170, 182* (×2), 183*, 187* (×2), 191, 195* (×2), 204*. Those marked * are infrared-active. The lowest one's kinetic energy is 52% Sb, 28% Sn and 20% Zn, and the highest one's 56% Zn and 42% Sb. With the field that a long polar wave brings, the highest frequency in any direction is 210 cm⁻¹."], "on_the_method": {"caveats": ["This tool's values are printed only as calculated, and are too unsure to count as results.", "In r²SCAN, whose gaps are usually too narrow, the least direct gap is only 0.24 eV, so the index and the figures that follow from it may be too large."]}}, "run_times": {"this_calculation": ["Our DFT code, r²SCAN+D4 finite-difference Γ-point phonons with their ground state (8 atoms, 147 k-points): 52 s on 16 vCPUs (AMD EPYC).", "Our DFT code, r²SCAN DFPT permittivity and Born charges with their ground state (8 atoms, 147 k-points, 3,072-point non-uniform k-mesh for the field's response in a reduced basis): 40 min on 32 vCPUs (Intel Xeon).", "Together these used 22 vCPU-hours."]}}